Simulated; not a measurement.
{"formula": "SrYAgS3", "space_group": "P2_1/m", "property": "band gap under pressure", "method": {"name": "r²SCAN, from cells of slightly less and more volume with the shape and atoms relaxed, at 0 K", "program": "dft", "known_error": "In our tests of r²SCAN on nine mostly stiff crystals without moments, the gap's dE/d ln V was on average 1.0 eV from the measured one and its dE/dP 7 meV per GPa, though a soft crystal's error per GPa can be many times that."}, "notes": ["The remaining notes are on the crystal's structure and ground state.", "r²SCAN puts Cu's and Ag's filled d levels too high, so such a compound's gap is typically 0.6 to 1.1 eV too narrow, and can close."], "caution": "The crystal's structure or ground state is in some doubt; see the notes after the results.", "structure": {"cell": {"a": 8.208, "b": 4.027, "c": 8.9, "beta": 104.22}, "sites": [["Ag", "2e", 0.0955, 0.25, 0.0861], ["Sr", "2e", 0.1981, 0.25, 0.7373], ["Y", "2e", 0.6732, 0.25, 0.6651], ["S", "2e", 0.1042, 0.25, 0.3708], ["S", "2e", 0.5606, 0.25, 0.346], ["S", "2e", 0.7456, 0.25, 0.986]], "relaxed_in": "r²SCAN", "starting_structure": "a calculated one from the Alexandria database"}, "values": {"gap_slope_with_pressure_meV_per_GPa": -37.5, "gap_slope_with_log_volume_eV": 2.02, "least_direct_gap_slope_with_log_volume_eV": 1.82, "hydrostatic_bulk_modulus_GPa": 53.9}, "ground_state": {"method": "r²SCAN", "program": "dft", "energy_above_hull_meV_per_atom": 22, "band_gap_eV": 1.39, "magnetic_order": "none"}, "notes_on_the_results": {"notes": ["With 2% less and more volume (steps of 0.02 in ln V), and the shape and atoms relaxed, the pressure changes by +1.12 and −1.04 GPa, which is a bulk modulus of 53.9 GPa. Each 1% of volume changes a by 0.52%, b by 0.24% and c by 0.24%, and the angles too.", "The r²SCAN gap changes by −41 meV when squeezed and by +40 meV when stretched, so dE/d ln V is 2.02 eV and dE/dP is −37.5 meV per GPa.", "The least direct gap changes by −37 meV when squeezed and by +36 meV when stretched, so its dE/d ln V is 1.82 eV and its dE/dP is −33.8 meV per GPa.", "The remaining notes are on the crystal's structure and ground state.", "Another structure of this formula, one from OQMD in space group C2/m, lies 19 meV per atom below the crystal."]}, "run_times": {"this_property": ["r²SCAN relaxation in a fixed cell, 9 runs (12 atoms, 144 k-points): from 14 s (3 steps) to 23 s (5 steps) on 16 vCPUs (AMD EPYC), summing to 2.8 min.", "r²SCAN single point with band energies, 3 runs (12 atoms, 36 k-points, bands at 62 k-points): 6 to 10 s each on 16 vCPUs (AMD EPYC), summing to 25 s.", "Together these used 51 vCPU-minutes."]}}